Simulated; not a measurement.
{"formula": "Ta2VRu", "space_group": "Fm-3m", "property": "relaxed structure and formation energy", "method": {"name": "r²SCAN", "program": "our DFT code", "known_error": "On magnetic metals in our tests, it missed measured formation enthalpies by 0.08 eV per atom and volumes by 2% on average. Its competing phases and elements may have used one too. Put on one zero, their energies agreed within 0.13 meV per atom in nine of ten, but about one magnetic run in fifty ended in another state."}, "notes": ["A learned potential took the relaxation's first steps, and DFT finished it. No distortion of lower symmetry was looked for, except any that an order of spins or orbitals brings, so the crystal may be unstable against one.", "The values with spin–orbit coupling rest on a further run, with no atom moved and the spins started along c. All the others leave it out. In our tests on six compounds, our DFT code and VASP differed by 0.01 eV per atom on average in the coupling's effect on the formation energy.", "The hull is built from a list of measured and predicted phases of these elements, in the same method. Most of those were relaxed by a learned potential and then loosely by DFT, which in a few left the potential's cell as it was.", "In our tests the cohesive energies of 22 transition metals missed by 0.4 eV per atom on average, and a compound carries its elements' errors in proportion.", "The states at the Fermi level are averaged over about 0.1 eV.", "The formation energy is relative to bcc Ta, bcc V and hcp Ru.", "The relaxed crystal is itself among the listed phases, one from the Materials Project.", "r²SCAN can give a metal moments that are too large, or that the real one lacks, and can choose the wrong order."], "caution": "Some of these results are doubtful; see the notes after them.", "values": {"formation_energy_eV_per_atom": -0.321, "energy_above_hull_meV_per_atom": 33, "cohesive_energy_eV_per_atom": 7.04, "band_gap_eV": 0.0, "states_at_fermi_level_per_eV_per_atom": 0.47, "unenhanced_sommerfeld_coefficient_mJ_per_K2_per_mol_of_atoms": 1.11, "density_g_per_cm3": 13.67, "volume_Å3_per_atom": 15.6, "magnetic_order": "ferromagnetic", "kind_of_order_is_decided_in_this_method": true, "net_moment_μB_per_formula_unit": 0.83, "formation_energy_with_spin_orbit_eV_per_atom": -0.332, "band_gap_with_spin_orbit_eV": 0.0, "states_at_fermi_level_with_spin_orbit_per_eV_per_atom": 0.52, "dimensions_of_bonding": 3, "is_polar": false, "nearest_neighbours_Å": {"Ta–Ru": 2.73, "Ta–V": 2.73}, "neighbours": {"Ta": "4 V at 2.73 Å, 4 Ru at 2.73 Å and 6 Ta at 3.15 Å", "V": "8 Ta at 2.73 Å and 6 Ru at 3.15 Å", "Ru": "8 Ta at 2.73 Å and 6 V at 3.15 Å"}, "lowest_mixture_of_other_formulas": [{"formula": "Ta2V3Ru", "space_group": "R-3m", "share_of_atoms": 0.375, "formation_energy_eV_per_atom": -0.316, "structure_is_from": "Alexandria"}, {"formula": "Ta3VRu2", "space_group": "Cmmm", "share_of_atoms": 0.375, "formation_energy_eV_per_atom": -0.393, "structure_is_from": "our own calculations"}, {"formula": "Ta3Ru", "space_group": "P4/mmm", "share_of_atoms": 0.25, "formation_energy_eV_per_atom": -0.313, "structure_is_from": "Alexandria"}], "energy_above_that_mixture_meV_per_atom": 23}, "structure": {"cell": {"a": 6.297}, "sites": [["Ta", "8c", 0.25, 0.25, 0.25], ["V", "4a", 0, 0, 0], ["Ru", "4b", 0.5, 0.5, 0.5]], "relaxed_in": "r²SCAN", "before_relaxation": {"source": "a calculated one from the Materials Project", "space_group": "Fm-3m", "cell": {"a": 6.301}, "sites": [["Ta", "8c", 0.25, 0.25, 0.25], ["V", "4a", 0, 0, 0], ["Ru", "4b", 0.5, 0.5, 0.5]]}}, "notes_on_the_results": {"notes": ["The crystal lies 33 meV per atom above another structure of this formula, one from OQMD in space group P4/mmm. That structure has a formation energy of −0.354 eV per atom and 15.6 Å³ per atom, and is listed with 4 atoms in its primitive cell. On its own mesh of k-points, that structure's gap is zero in r²SCAN."]}, "run_times": {"relaxation_and_ground_state": ["The learned potential PET-OMat, first guess at the structure, which DFT may not use (4 atoms): 18 s on 4 vCPUs (AMD EPYC).", "Our DFT code, r²SCAN single point, 5 runs: from 5 s (4 atoms, 9×9×9 k-mesh, light settings) to 18 s (8 atoms, 512 k-points, spin-polarised, light settings) on 4 vCPUs (AMD EPYC), summing to 42 s.", "Our DFT code, r²SCAN single point (16 atoms, 256 k-points, spin-polarised, light settings): 18 s on 16 vCPUs (AMD EPYC).", "Our DFT code, r²SCAN relaxation, 3 runs (4 atoms): from 5 s (9×9×9 k-mesh, 4 steps) to 13 s (15×15×15 k-mesh, 4 steps) on 4 vCPUs (AMD EPYC), summing to 28 s.", "Our DFT code, r²SCAN relaxation (4 atoms, 15×15×15 k-mesh, spin-polarised, 4 steps): 10 s on 16 vCPUs (AMD EPYC).", "Our DFT code, r²SCAN single point (8 atoms, 512 k-points, spin-polarised, light settings): 48 s on 4 vCPUs (AMD EPYC).", "Our DFT code, r²SCAN single point (16 atoms, 256 k-points, spin-polarised, light settings): 70 s on 16 vCPUs (AMD EPYC).", "Our DFT code, r²SCAN single point with band energies (4 atoms, 15×15×15 k-mesh, bands at 132 k-points, spin-polarised): 21 s on 4 vCPUs (AMD EPYC).", "Our DFT code, r²SCAN single point with density of states (4 atoms, 13×13×13 k-mesh, spin-polarised): 13 s on 4 vCPUs (AMD EPYC).", "Our DFT code, r²SCAN+SOC single point with density of states (4 atoms, 13×13×13 k-mesh): 58 s on 16 vCPUs (AMD EPYC).", "Together these used 53 vCPU-minutes."]}}